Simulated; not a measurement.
{"step": "Ni(tmeda)Cl2* → Ni(tmeda)Cl* + Cl*", "covered_by": "CH3*, 12 in the cell, or 7.3 a nm²", "abbreviations": {"tmeda": "tetramethylethylenediamine, C6H16N2"}, "face": "NiAl(110)", "about": "Part of a network of reactions for the thermal atomic layer deposition of NiAl on itself. The slab was cut from the crystal at rev-vdW-DF2's lattice (a = 2.881 Å), and is 6.2 Å thick, with its lowest 50% of atoms held and Al and Ni outermost. In rev-vdW-DF2 it had the lowest surface energy of 8 endings of 5 low-index faces that aren't polar, each in its smallest cell, at chemical potentials midway between those of the film's equilibria with its two neighbouring solids. In rev-vdW-DF2's tests of this slab with Cl, CO and an adatom, a finer k-mesh than the energies' moved an energy of adsorption by up to 0.02 eV (1.2%), a wider cell (where the site was the same) by 0.01 eV (1.1%), and more held layers by 0.04 eV (2.9%), where the percentages are of those energies' mean size.", "method": "Plane-wave PAW DFT in our DFT code. rev-vdW-DF2 made the structures and vibrations, from starts that learned potentials proposed, and r²SCAN+rVV10, optB88-vdW and RPBE are single points on those structures. optB88-vdW is close kin to rev-vdW-DF2, so their agreement shows little. RPBE has no dispersion, so it binds large fragments too weakly, to the slab and to each other. A star marks what is adsorbed. Energies are electronic, with no zero-point energy unless they say so. PET-MAD ran with D3 dispersion. The slab is Al56Ni56, with its lowest 56 atoms held, in a cell of 1.64 nm² by 27.5 Å, with a dipole correction. Its k-mesh is 2×2 shifted for structures and 3×3 for energies, which are extrapolated from a Gaussian smearing of 0.2 eV. Each energy had a search for lower electronic states. rev-vdW-DF2's also tested for a magnet, and the other methods have spin only where it found one. In a bond or a structure the slab's atoms are marked (s) and the layer's (l), and z is from the slab's highest atom under the layer alone. Atoms count as bonded within 1.22 times the sum of their covalent radii plus 0.1 Å, and hollows of different stacking aren't told apart. Wavenumbers are with the slab held still, so by the reduced mass the stretch of a bond to one of its atoms is too low, by up to about half where that atom is much the lighter. The layer is held still too, so the stretch of a heavy atom's bond to one of its light atoms can be several times too low. The layer's copies are spectators, and whatever the equation names is added to them. Every structure has that same count, which stay whole on the slab but are arranged anew, and its energy is taken against the layer alone, as its own search arranged it, which needn't be the lowest way. What is added can squeeze the spectators into the rest of a small cell, which can cost more than on a wide face at this coverage. Only a metal atom that is added, bare or in a complex, may bond to spectators, and not if one of its ligands is their like. Any other bond to one counts as another species, and so as another step. Whether such a layer would form, or last at a process's temperature, isn't tested here. Each reactant and product is at its lowest found, in a cell of its own with the whole layer. But Ni(tmeda)Cl2* was sought by landing the free molecule, so a lower form may lie behind a barrier. A path may pass through such a form, and the values still count from the given one.", "the_layer_alone_in_rev-vdW-DF2": {"copies_by_their_bonds": {"C to 1 Al": 7, "C to 1 Al and 2 Ni": 5}}, "search": "The learned potential PET-MAD began 18 scans and 40 guesses with the bonds half made, tried tops in 64 further arrangements of the spectators, and refined the lowest. DFT tried 3 of its lowest paths, and a lower one may exist. Moves between sites, of the spectators too, are taken to be faster than the step.", "known_errors": ["Against 15 barriers of small molecules on Ru, Rh, Ir and NiAl, derived from measurements (three are those of functionals that match molecular beams, one of them RPBE), the mean absolute error was 0.41 eV (46% of the mean size) in rev-vdW-DF2, 0.50 (55%) in r²SCAN+rVV10, 0.35 (39%) in optB88-vdW and 0.16 (18%) in RPBE. On average rev-vdW-DF2 put the 7 from the gas 0.56 eV (77%) too low, the 5 splittings on the surface 0.29 eV (31%) too low and the 3 recombinations 0.28 eV (22%) too high. In rev-vdW-DF2, 29 differences between them of over 0.2 eV (0.87 on average) were 58% off, and 86% had the right sign. So rev-vdW-DF2 missed our pass mark (0.2 eV and 25%, with differences under 50% off and 85% right in sign). RPBE met it. Trends between faces are barely tested. No measured case had a halogen, a precursor or a large ligand, or was on Mo or a silicide.", "In all 26 whole reactions that were checked against tabulated enthalpies (of metal halides, carbonyls and RuO₄), all four methods put the way from the gaseous precursor to the film too far uphill, by a mean 1.6 to 1.9 eV a molecule (47% to 57% of the mean size). Their spread doesn't show this error, and how it's shared among the steps is unknown.", "That check is of clean faces. Among spectators only two values were checked, water's binding among O on Ru and CO's barrier to burning among O on Rh (with 0.44 of a layer, against the measured 0.5), and the mean absolute error was 0.18 eV (20% of the mean size) in rev-vdW-DF2, 0.33 (37%) in r²SCAN+rVV10, 0.18 (21%) in optB88-vdW and 0.27 (30%) in RPBE. These are too few for a pass.", "A lower arrangement may exist. A fragment that is no step's reactant has seldom had such a start.", "Of 161 random states and tops on covered faces, a search twice as long from another seed found one lower by over 0.1 eV for 29 (18%), by 1.12 eV at most, and only a higher one for 25. It found one for 1 of the 2 that had none.", "In 14 random cases with no spin in the narrower cells, VASP's r²SCAN+rVV10 gave the saddles' heights over their two ends within 0.008 eV of this program's on average (1.0% of their mean size), and 0.04 eV at worst."], "outcome": "On the lowest proposed path DFT couldn't converge this step's saddle, so the barrier is only an estimate, which may be too high or too low. The top is no stationary point: DFT relaxed it with its reacting coordinates held where PET-MAD's path was highest, and with springs on any other bond within the adsorbate that was about to part. ", "top_above_the_reactants_eV": {"clean": {"r²SCAN+rVV10": 0.26, "optB88-vdW": 0.25, "RPBE": 0.37}}, "top_above_the_free_molecule_eV": {"clean": {"r²SCAN+rVV10": -1.18, "optB88-vdW": -1.51, "RPBE": 0.29}}, "in_rev-vdW-DF2": {"apart": {"Ni(tmeda)Cl2*": "Cl to 1 Al (×2)"}, "at_the_top": {"bonds_to_the_slab_Å": {"Cl26–Al(s)": [2.62], "Cl27–Al(s)": [2.3]}, "own_bonds_Å": {"Ni1–N6": 2.02, "C2–N6": 1.48, "N6–C7": 1.48, "N6–C11": 1.48, "C11–C14": 1.52, "Ni1–N17": 2.02, "C14–N17": 1.48, "N17–C18": 1.48, "N17–C22": 1.48, "Ni1–Cl26": 2.13}, "bader_charge_e": -0.73, "bader_charges_e": {"Ni1": 0.55, "C2": 0.3, "N6": -0.93, "C7": 0.3, "C11": 0.31, "C14": 0.31, "N17": -0.93, "C18": 0.28, "C22": 0.3, "Cl26": -0.69, "Cl27": -0.8}, "work_function_eV": {"the_layer_alone": 4.2, "with_it": 2.64}, "moment_of_the_cell_μB": 0.99, "wavenumbers_cm-1": "16 37 44 50 71 74 86 100 113 123 139 152 185 204 215 221 224 244 262 271 283 285 342 379 399 430 437 455 485 579 752 788 926 932 983 993 1002 1028 1034 1077 1081 1106 1141 1164 1196 1226 1230 1259 1263 1330 1361 1386 1389 1410 1417 1423 1424 1429 1437 1443 1444 1447 1449 1454 1459 2876 2878 2882 2884 2889 2900 2981 2999 3002 3006 3007 3009 3045 3047 3048 3054", "to_the_nearest_spectators_Å": ["H8–H(l) 2.28", "Cl27–H(l) 2.56", "Cl26–H(l) 2.64"], "structure_Å": "Ni1 0.00 0.00 4.11; C2 1.30 1.76 5.92; H3 1.64 0.83 6.40; H4 1.32 2.59 6.65; H5 2.00 1.99 5.10; N6 -0.06 1.59 5.36; C7 -0.46 2.84 4.70; H8 0.27 3.09 3.92; H9 -1.45 2.72 4.24; H10 -0.51 3.68 5.43; C11 -1.03 1.23 6.43; H12 -0.86 1.84 7.34; H13 -2.03 1.48 6.05; C14 -0.93 -0.25 6.73; H15 -1.71 -0.54 7.47; H16 0.05 -0.49 7.17; N17 -1.07 -1.03 5.48; C18 -2.49 -1.13 5.07; H19 -2.55 -1.69 4.14; H20 -3.08 -1.65 5.86; H21 -2.92 -0.13 4.90; C22 -0.52 -2.38 5.65; H23 -0.60 -2.93 4.70; H24 -1.06 -2.94 6.44; H25 0.54 -2.31 5.92; Cl26 1.17 -0.64 2.45; Cl27 -1.42 -3.01 2.18; Al(s) 0.92 -0.92 -0.14; Al(s) -1.35 -2.69 -0.10; H(l) -0.94 3.60 2.06; H(l) -1.81 -5.49 1.66; H(l) 1.35 1.88 1.69"}}, "notes": ["Each method takes the free molecule at its own lowest spin, with 0 unpaired electrons in rev-vdW-DF2, but 2 in r²SCAN+rVV10 and 2 in RPBE. On the surface they all began from rev-vdW-DF2's spin, so one that favours another may bind it too weakly, by up to several tenths of an eV.", "The two faces' tops are bound in unlike ways, so their difference includes a change of path.", "In RPBE the reactant lies above the free molecule at this structure, so barriers and rates from that state mean little there."], "doubts": ["The barrier to getting through the layer from the gas has no estimate here, and may be what limits this step."], "run_times": ["a search for a fragment's layers with the learned potential PET-MAD (208 atoms): 7,229 s on 16 vCPUs (AMD EPYC).", "anneals by molecular dynamics, and relaxations with a learned potential, and not DFT (160 atoms): 161 s on one shared H100.", "relaxations with a learned potential, and not DFT (160 atoms): 2 s on one shared H100.", "rev-vdW-DF2 relaxation of a slab in our DFT code, 4 runs (160 atoms): 158 to 343 s each on 16 vCPUs (AMD EPYC, Intel Xeon).", "rev-vdW-DF2 single point on a slab in our DFT code, with a search for lower electronic states, 3 runs (160 atoms): 44 to 1,253 s each on 16 vCPUs (AMD EPYC, Intel Xeon).", "a search for a fragment's poses with the learned potential PET-MAD (139 atoms): 612 s on 16 vCPUs (AMD EPYC).", "a search for a step's saddles with the learned potential PET-MAD, 2 runs (139 to 187 atoms): 1,663 to 7,567 s each on 16 vCPUs (AMD EPYC, Intel Xeon).", "a search for a fragment's poses among spectators with the learned potential PET-MAD (187 atoms): 1,229 s on 16 vCPUs (Intel Xeon).", "rev-vdW-DF2 search for a saddle and its ends in our DFT code, with the learned potential PET-MAD choosing the steps (187 atoms): 17,283 s on 16 vCPUs (Intel Xeon).", "r²SCAN+rVV10 single point on a slab in our DFT code, with a search for lower electronic states (160 atoms): 248 s on 16 vCPUs (AMD EPYC).", "optB88-vdW single point on a slab in our DFT code, with a search for lower electronic states (160 atoms): 165 s on 16 vCPUs (AMD EPYC).", "RPBE single point on a slab in our DFT code, with a search for lower electronic states (160 atoms): 100 s on 16 vCPUs (AMD EPYC).", "rev-vdW-DF2 single point on a slab in our DFT code, with a search for lower electronic states (187 atoms): 247 s on 32 vCPUs (AMD EPYC).", "r²SCAN+rVV10 single point on a slab in our DFT code, with a search for lower electronic states (187 atoms): 427 s on 32 vCPUs (AMD EPYC).", "optB88-vdW single point on a slab in our DFT code, with a search for lower electronic states (187 atoms): 263 s on 32 vCPUs (AMD EPYC).", "RPBE single point on a slab in our DFT code, with a search for lower electronic states (187 atoms): 182 s on 32 vCPUs (AMD EPYC).", "rev-vdW-DF2 force constants of an adsorbate by finite differences in our DFT code, 5 runs (187 atoms): 1,446 to 5,563 s each on 16 vCPUs (AMD EPYC, Intel Xeon)."]}